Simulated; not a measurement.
{"series": "Scattering at Co(0001), with about 8 annealed adsorbed atoms on each nm²", "what_changes": "the element", "about": "These values are gathered from the members' own records, and the series may have further members that aren't given here. A pair of members is compared in the methods that have both. The methods disagree on it if two put it in opposite orders, each by more than any stated margin, and it's otherwise too close to tell if one is within that margin. Signs are counted likewise. A percentage is null where the mean size is within the margin. Agreement between methods doesn't show that they're right.", "quantities": [{"quantity": "drift_lost", "methods_and_checks": ["Plane-wave PAW DFT in the DFT code gave the probabilities with which the face reflects each Bloch state at the Fermi level of a half-infinite crystal into each other one. Boltzmann's equation then gave what that costs a current along the face, with the crystal's own band velocities and one mean free path for all states. Nothing is fitted. Structures were relaxed in r²SCAN (with rVV10 under a sheet), in cells about 1 nm wide, but for steps and ordered layers. A learned potential first relaxed any defects and roughness, and annealed or melted any cover that was laid at random, which may have ordered. All methods share those structures. Faces and their endings were chosen by their geometry, and not by their energies. drift_lost is 0 for a face that keeps every electron's velocity along it, and 1 for a diffuse one, and it passes 1 where electrons are turned back. One minus it is the specularity that gives a thick film the same resistivity under Fuchs' boundary condition on this crystal's own Fermi surface. That isn't the one that the free-electron formula would fit, nor the share that keeps its wavevector. The added resistivity times the thickness is for one such face on a film that is much thicker than the mean free path, and doesn't depend on that path. Both are means over the current's directions in the face, unless one is named. A point defect's cross-section is the rise in drift_lost over the flat bare face's, times the area for each defect. The atoms are frozen. Left out are roughness on scales beyond the cell, any conduction by surface states or by a covering layer itself, collisions while an electron lingers at the face, and a thin film's own quantised bands. This method missed its lab check. The main method differed from 14 measured rises in resistivity of thin single-crystal films, of 6 elemental metals, by a factor of 1.8 on average (all too low), with a guessed roughness or cover and the other face diffuse. In the one magnet it was over fourfold too low. It differed from 12 measured effects of covering or roughening a face by a factor of 2.0 on average, and on differences between one metal's covers did hardly better than predicting none. Nearly all of those measurements are from one laboratory. No compound has a firm check. Earlier calculations of scattering at faces missed too. For adsorbates in eight small cells, a cutoff of 570 eV, a thicker slab and a denser self-consistent mesh each moved drift_lost by at most 1.5%, four times the summed k-points by at most 3% (but one bare face's by 7%), and a deeper and finer relaxation by at most 6%. Cells 1.5 times as wide moved it by at most 3% for four rough faces and by +13% for an oxidised one, and raised four lone adsorbates' cross-sections by 0 to 23%. A smearing of 0.2 eV can itself change a face's reflections. Quantum wave packets, in tight-binding models fitted to DFT, were run on wide unrelaxed films 4 to 10 nm thick, with a lifetime of 15 fs. Their rise over the bulk's resistivity was the following multiple of this model's for the same finite film: 1.07 to 1.4 for rough Cu(111) and Cu(100), 1.4 to 1.6 for rough Rh(111), 1.6 to 2.4 for rough Mo(100), 0.8 to 0.9 for flat Cu(111), 1.2 to 1.3 for flat Rh(111), and 1.6 to 1.9 for flat Mo(100). On flat Cu(100) they gave a rise of 2 to 4%, where this model gives under 0.5%."], "members": [{"member": "flat and bare"}, {"member": "about 8 C atoms on each nm², laid at random and annealed"}, {"member": "about 8 F atoms on each nm², laid at random and annealed"}, {"member": "about 8 H atoms on each nm², laid at random and annealed"}, {"member": "about 8 N atoms on each nm², laid at random and annealed"}, {"member": "about 8 O atoms on each nm², laid at random and annealed"}]}]}